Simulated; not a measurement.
{"formula": "RbPt2S3", "space_group": "R-3m", "property": "point defect", "of": {"defect": "Pt vacancy", "site": ["Pt", "9e", 0.5, 0, 0]}, "method": {"name": "HSE06 supercell at one k-point, with the atoms held where r²SCAN left them after a search in PBEsol, and corrected for its size", "program": "VASP 6.6.1, with our DFT code for the band gap and the permittivities, and pydefect 0.10.1 for the correction"}, "notes": ["The remaining notes are on the crystal's structure and ground state.", "The gap in r²SCAN is typically 20 to 30% too narrow, by our tests.", "With spin–orbit coupling a gap in r²SCAN is usually too narrow, so it needn't be nearer the real one than the gap without."], "caution": "Some of these results are doubtful; see the notes after them.", "structure": {"cell": {"a": 7.096, "c": 20.192}, "sites": [["Rb", "6c", 0, 0, 0.194], ["Pt", "3a", 0, 0, 0], ["Pt", "9e", 0.5, 0, 0], ["S", "18h", 0.1628, 0.8372, 0.6086]], "relaxed_in": "r²SCAN", "starting_structure": "a calculated one from the Materials Cloud three-dimensional crystals database, as copied in the data set Massive Atomic Diversity"}, "values": {"host_band_gap_eV": 2.17, "stable_charges": [2, 0, -2], "further_charges_may_be_stable": true, "transition_levels": [{"charges": "+2/0", "above_valence_band_eV": 0.59, "below_conduction_band_eV": 1.58}, {"charges": "0/-2", "above_valence_band_eV": 1.22, "below_conduction_band_eV": 0.95}]}, "ground_state": {"method": "r²SCAN", "program": "our DFT code", "energy_above_hull_meV_per_atom": 0, "magnetic_order": "none"}, "notes_on_the_results": {"notes": ["Charges from +2 to −2 were calculated, in a supercell of 48 atoms whose images lie 10.6 Å apart. There, at one mean-value k-point, away from Γ, VASP relaxed 18 defect structures with PBEsol, and then, with r²SCAN, the best at each charge that the defect held. A relaxation stops, often at its first step in the second functional, once it is predicted to gain under 4 meV more in the first or 8 meV in the second, and that gain is counted. One that runs out of steps may have up to 50 meV left. The size correction (after Kumagai and Oba) uses a static permittivity of 5.3 to 12.5 by axis. Of two sites it is on the one that is lowest at a charge of 0, by 1.61 eV in PBEsol. Its other charges were started only there, and on another site its levels may differ.", "VASP then ran HSE06 on five of the defect's structures and on the perfect cell, with the atoms held. Those are the states that were stable in r²SCAN or might become so, and the hybrid hasn't tested any other charge. The valence-band top is the perfect cell's highest level, moved by r²SCAN's step from its k-point to the true top, and the gap of 2.2 eV is HSE06's by our DFT code. These values leave out spin–orbit coupling, which narrows the ground state's gap by 0.10 eV.", "As the Fermi level rises through the gap, the defect's charge goes from +2 to 0, then −2. (+2/0) lies 0.59 eV above the valence-band top and 1.58 eV below the conduction-band bottom. It takes more than one electron at once (negative U), and there the charge +1 lies 0.15 eV higher. (0/−2) lies 1.22 eV above the valence-band top and 0.95 eV below the conduction-band bottom. It takes more than one electron at once (negative U), and there the charge −1 lies 0.10 eV higher.", "Counting from the valence-band top, the study from r²SCAN's energies, in the same gap, has (+2/+1) at 0.41 eV; (+1/0) at 0.66 eV; (0/−1) at 1.06 eV; (−1/−2) at 1.43 eV.", "At a charge of 0, its 4 nearest S (at first 2.34 Å away) move by up to 0.2 Å outwards and 0.5 Å inwards, and two S have formed a bond of 2.20 Å. At a charge of −2, its 4 nearest S (at first 2.34 Å away) move about 0.25 Å outwards. At a charge of +2, its 4 nearest S (at first 2.34 Å away) move about 0.4 Å inwards, and 4 atoms have between them formed 2 S–S bonds of 2.18 Å.", "The study in r²SCAN has these doubts, which the hybrid hasn't tested. Two or more of the vacancy's holes can bond the anions around it in many ways, and the search began from few of those. In our tests on cations' vacancies a wider one lowered some states by over 1 eV, and changed the stable charges of 25 of 38, mostly by adding a positive one low in the gap. So at the charges that hold that many holes the energy may be too high, and a stable charge or a level may be missing or wrong."], "on_the_method": {"known_error": "This sort of defect wasn't checked systematically, but donors' levels deeper than 0.1 eV were 0.3 eV from measured ones on average, and anion vacancies' 0.5 eV."}}, "run_times": {"this_property": ["Our DFT code, r²SCAN single point (12 atoms, 50 k-points): 7 s on 4 vCPUs (AMD EPYC).", "Our DFT code, HSE06 single point with band energies (12 atoms, 4×4×4 k-mesh, bands at 1 k-point): 53 s on 16 vCPUs (AMD EPYC).", "Our DFT code, r²SCAN single point with band energies (12 atoms, 4×4×4 k-mesh, bands at 4 k-points): 9 s on 4 vCPUs (AMD EPYC).", "Our DFT code, r²SCAN DFPT Γ-point phonons, permittivity and Born charges with their ground state (12 atoms, 108 k-points, further k-points of its own for the field's response): 54 s on 16 vCPUs (AMD EPYC).", "pydefect, finite-size charge corrections, 20 runs: 2 to 4 s each on 4 vCPUs, summing to 53 s.", "Its runs, timed or not, include those on the perfect crystal, and the semilocal search for the defect's structures."]}}